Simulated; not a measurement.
{"material": "amorphous Be₀.₈Ta₀.₂O₁.₁₁N₀.₁₂ on Ge", "family": "amorphous insulators on silicon, germanium and other cubic channels", "design": {"channel": "Ge", "host": "Be", "guest": "Ta", "share": 0.2, "nitrogen": 0.1}, "what": "one periodic stack of amorphous Be₀.₈Ta₀.₂O₁.₁₁N₀.₁₂ and Ge(001), with two interfaces", "formula": "Be60Ta15Ge88N11O97", "method": "A stack is periodic, with two abrupt interfaces on Ge(001), and has no native oxide, interlayer, hydrogen or fixed charge. The insulator has just enough extra anions to take the electrons of the faces' cut bonds. The insulator was melted and quenched between the faces by the learned potential PET-MAD, with every mass set to 25 u, under restraints that keep the channel whole, its back bonds free of anions, the anions apart and the film unpolarised. Then r²SCAN relaxed it for up to about eight steps at one k-point, with the channel's inner planes held, and lined up the two sides by the potentials at their atoms. The insulator's edges are medians over 6 cells of the glass alone, which PET-MAD quenched and r²SCAN relaxed. They are from PBE0 with 1/ε∞ of exact exchange, in one snapshot of PET-MAD's zero-point and 300 K vibrations. The channel's edges are HSE06's at r²SCAN's lattice, with the valence edge raised as spin–orbit coupling raises r²SCAN's. The code is our DFT code, but for the channel's lattice and spin–orbit shift and the glass's ε∞, which are VASP's.", "check_against_measurements": {"summary": "This method failed its check, against internal photoemission from one group on 12 channels and photoemission from seven groups on silicon. Between channels, a change in the insulator's conduction edge over the channel's valence edge was 0.68 eV off (root mean square), where 0.5 was allowed and predicting no change gives 0.70. A change of insulator was 0.69 eV off for electrons, against 0.64, and 0.87 for holes, against 0.92. Without silica, both were about twice as far off as predicting no change. Against internal photoemission, the conduction edges of insulators other than silica lay 0.5 eV too low on silicon, on average, and 0.5 eV too high on germanium. Barriers for holes were 0.7 eV too high on average, and Al₂O₃'s and HfO₂'s on silicon 0.9 to 2.3 eV too high. Nine of the alloy channels weren't compared, SiGe among them. The channel's gap, which the barrier for electrons subtracts, is unchecked, as are the density, the permittivity and the bonds.", "properties": {}}, "caveats": ["The potential feels no long-range field, and it sets where the ions near the interface end up, and so the interface's dipole. Melting eight pairs again in r²SCAN moved their mean barriers by up to 0.7 eV, and the standard errors leave that out.", "A stack has a gap if r²SCAN gives it over 0.3 eV at its one k-point. The others are averaged in, and the mean is unsound if they are the majority.", "By our own rule, a cell is partly crystallised if its cations' strongest Bragg peak is over half a perfect crystal's. Glassy ones have 0.15 to 0.4 of it, and some lie between.", "The hybrid's gaps of these glasses can miss those of real films by about 2 eV either way. Silica's is 9.9 eV against a measured 8.9 (Afanas'ev and Stesmans, 2000)."], "this_stack": {"electron_barrier_ev": 2.17, "hole_barrier_ev": 3.175, "r2scan_gap_at_one_k_point_ev": 0.881}, "mean_of_all_stacks": {"electron_barrier_ev": 2.541, "hole_barrier_ev": 2.804, "percent_with_a_gap": 90.0}, "partly_crystallised": false, "strongest_bragg_peak_of_the_cations": 0.152, "mean_atom_of_the_channel_faces": {"bonds_to_insulator_anions": 2.062, "bonds_to_insulator_cations": 0.062, "bonds_along_the_face": 0.0, "share_with_under_four_bonds": 0.0}, "largest_force_left_ev_angstrom": 0.124, "quench_ps": 14.7, "structure_from_learned_potential": {"lattice_angstrom": [[11.361, 0.0, 0.0], [0.0, 11.361, 0.0], [0.0, 0.0, 31.102]], "sites_fractional": [["Ge", 0.9642, 0.98, 0.4609], ["Ge", 0.2623, 0.2811, 0.4633], ["Ge", 0.982, 0.4829, 0.4561], ["Ge", 0.2809, 0.7552, 0.4586], ["Ge", 0.4755, 0.9705, 0.4536], ["Ge", 0.774, 0.2706, 0.4507], ["Ge", 0.4787, 0.4947, 0.4555], ["Ge", 0.751, 0.7692, 0.4478], ["Ge", 0.1244, 0.3758, 0.4116], ["Ge", 0.3604, 0.123, 0.4161], ["Ge", 0.128, 0.8759, 0.4192], ["Ge", 0.373, 0.6264, 0.4062], ["Ge", 0.6172, 0.373, 0.4124], ["Ge", 0.8799, 0.1244, 0.4088], ["Ge", 0.6175, 0.8829, 0.404], ["Ge", 0.8715, 0.6219, 0.4111], ["Ge", 0.0047, 0.2496, 0.365], ["Ge", 0.242, 0.9996, 0.368], ["Ge", 0.0031, 0.7514, 0.3689], ["Ge", 0.2471, 0.4982, 0.3646], ["Ge", 0.4937, 0.2435, 0.3681], ["Ge", 0.7517, 0.0046, 0.3634], ["Ge", 0.5003, 0.7481, 0.3626], ["Ge", 0.7451, 0.497, 0.3663], ["Ge", 0.125, 0.125, 0.3196], ["Ge", 0.375, 0.375, 0.3196], ["Ge", 0.125, 0.625, 0.3196], ["Ge", 0.375, 0.875, 0.3196], ["Ge", 0.625, 0.125, 0.3196], ["Ge", 0.875, 0.375, 0.3196], ["Ge", 0.625, 0.625, 0.3196], ["Ge", 0.875, 0.875, 0.3196], ["Ge", 0.0, 0.0, 0.274], ["Ge", 0.25, 0.25, 0.274], ["Ge", 0.0, 0.5, 0.274], ["Ge", 0.25, 0.75, 0.274], ["Ge", 0.5, 0.0, 0.274], ["Ge", 0.75, 0.25, 0.274], ["Ge", 0.5, 0.5, 0.274], ["Ge", 0.75, 0.75, 0.274], ["Ge", 0.125, 0.375, 0.2283], ["Ge", 0.375, 0.125, 0.2283], ["Ge", 0.125, 0.875, 0.2283], ["Ge", 0.375, 0.625, 0.2283], ["Ge", 0.625, 0.375, 0.2283], ["Ge", 0.875, 0.125, 0.2283], ["Ge", 0.625, 0.875, 0.2283], ["Ge", 0.875, 0.625, 0.2283], ["Ge", 0.0, 0.25, 0.1826], ["Ge", 0.25, 0.0, 0.1826], ["Ge", 0.0, 0.75, 0.1826], ["Ge", 0.25, 0.5, 0.1826], ["Ge", 0.5, 0.25, 0.1826], ["Ge", 0.75, 0.0, 0.1826], ["Ge", 0.5, 0.75, 0.1826], ["Ge", 0.75, 0.5, 0.1826], ["Ge", 0.125, 0.125, 0.137], ["Ge", 0.375, 0.375, 0.137], ["Ge", 0.125, 0.625, 0.137], ["Ge", 0.375, 0.875, 0.137], ["Ge", 0.625, 0.125, 0.137], ["Ge", 0.875, 0.375, 0.137], ["Ge", 0.625, 0.625, 0.137], ["Ge", 0.875, 0.875, 0.137], ["Ge", 0.0003, 0.0025, 0.0912], ["Ge", 0.2622, 0.2405, 0.0895], ["Ge", 0.0045, 0.5012, 0.0924], ["Ge", 0.2527, 0.7514, 0.092], ["Ge", 0.5135, 0.9931, 0.0891], ["Ge", 0.7489, 0.2504, 0.0884], ["Ge", 0.5143, 0.4905, 0.0907], ["Ge", 0.7524, 0.7493, 0.0876], ["Ge", 0.1441, 0.386, 0.0505], ["Ge", 0.4086, 0.1256, 0.0415], ["Ge", 0.1324, 0.8843, 0.0476], ["Ge", 0.4038, 0.6402, 0.053], ["Ge", 0.6296, 0.3678, 0.0364], ["Ge", 0.8782, 0.1241, 0.0435], ["Ge", 0.6433, 0.8811, 0.0362], ["Ge", 0.8899, 0.6283, 0.0447], ["Ge", 0.9979, 0.2789, 0.0096], ["Ge", 0.2856, 0.9803, 0.0038], ["Ge", 0.0066, 0.7708, 0.9996], ["Ge", 0.2985, 0.4996, 0.0125], ["Ge", 0.5457, 0.2131, 0.9818], ["Ge", 0.7898, 0.9918, 0.9862], ["Ge", 0.4954, 0.763, 0.9935], ["Ge", 0.774, 0.5014, 0.9968], ["O", 0.8095, 0.0171, 0.9273], ["Be", 0.5239, 0.6521, 0.6221], ["N", 0.4845, 0.2624, 0.9325], ["O", 0.6972, 0.0655, 0.5574], ["O", 0.6881, 0.2063, 0.8856], ["N", 0.1747, 0.5558, 0.649], ["Be", 0.4046, 0.3743, 0.9445], ["O", 0.524, 0.5684, 0.5026], ["Ta", 0.4489, 0.5144, 0.8437], ["O", 0.9804, 0.0137, 0.7418], ["Be", 0.6543, 0.8714, 0.7768], ["O", 0.8036, 0.8624, 0.7629], ["O", 0.4112, 0.7891, 0.7815], ["Be", 0.0429, 0.0689, 0.7028], ["Be", 0.4648, 0.0261, 0.6759], ["Be", 0.3462, 0.2126, 0.655], ["O", 0.7493, 0.1931, 0.4994], ["Ta", 0.8158, 0.7708, 0.6345], ["Be", 0.5095, 0.0745, 0.7746], ["Be", 0.6988, 0.0216, 0.6774], ["O", 0.5346, 0.7073, 0.9414], ["O", 0.3501, 0.9607, 0.664], ["Be", 0.4274, 0.672, 0.9103], ["Be", 0.6674, 0.9381, 0.5721], ["O", 0.1571, 0.5604, 0.8918], ["Be", 0.6858, 0.8721, 0.863], ["Be", 0.5291, 0.5191, 0.5527], ["O", 0.2666, 0.3673, 0.9283], ["Be", 0.9433, 0.3438, 0.9388], ["Be", 0.9137, 0.2813, 0.6954], ["O", 0.1043, 0.6744, 0.5655], ["Be", 0.121, 0.7717, 0.7886], ["O", 0.2573, 0.2217, 0.745], ["Be", 0.9226, 0.2151, 0.7727], ["Be", 0.4841, 0.2442, 0.8185], ["Be", 0.0634, 0.9605, 0.7782], ["O", 0.0111, 0.851, 0.8057], ["Be", 0.2493, 0.7252, 0.9575], ["O", 0.1222, 0.9781, 0.6814], ["O", 0.7486, 0.4949, 0.669], ["Ta", 0.7881, 0.4493, 0.6079], ["O", 0.7987, 0.892, 0.6817], ["Be", 0.515, 0.2882, 0.7264], ["Be", 0.6553, 0.1646, 0.5927], ["O", 0.6141, 0.9782, 0.8854], ["O", 0.5054, 0.3558, 0.8466], ["O", 0.8139, 0.1431, 0.7975], ["O", 0.3439, 0.8337, 0.9859], ["Be", 0.6816, 0.0702, 0.9146], ["Be", 0.5394, 0.3545, 0.5954], ["O", 0.7963, 0.6827, 0.6958], ["O", 0.7433, 0.5802, 0.9514], ["O", 0.9781, 0.7864, 0.6285], ["Be", 0.7548, 0.7941, 0.7216], ["Be", 0.6194, 0.4915, 0.7452], ["Be", 0.8726, 0.8194, 0.805], ["O", 0.3857, 0.0274, 0.7587], ["O", 0.9857, 0.251, 0.5285], ["O", 0.4336, 0.4188, 0.5667], ["Be", 0.6735, 0.6167, 0.6794], ["O", 0.8929, 0.3668, 0.8956], ["O", 0.8629, 0.6594, 0.8125], ["O", 0.615, 0.7881, 0.7334], ["O", 0.408, 0.525, 0.9052], ["Be", 0.6505, 0.1065, 0.5126], ["O", 0.3054, 0.7453, 0.9132], ["O", 0.552, 0.0616, 0.4877], ["O", 0.7489, 0.7806, 0.9003], ["O", 0.4332, 0.7635, 0.688], ["Be", 0.0659, 0.0808, 0.8619], ["Be", 0.0882, 0.6674, 0.9104], ["O", 0.8298, 0.3094, 0.6576], ["N", 0.2209, 0.4778, 0.5594], ["Be", 0.5401, 0.2409, 0.885], ["N", 0.4143, 0.8337, 0.4812], ["O", 0.1233, 0.7424, 0.6907], ["O", 0.0436, 0.2125, 0.6905], ["Be", 0.8568, 0.0503, 0.8328], ["O", 0.8244, 0.9208, 0.845], ["Ta", 0.1283, 0.7085, 0.6217], ["O", 0.768, 0.2646, 0.5832], ["O", 0.5324, 0.2181, 0.5969], ["Be", 0.557, 0.2142, 0.649], ["O", 0.874, 0.8544, 0.4617], ["Be", 0.4896, 0.7991, 0.8268], ["O", 0.1058, 0.7265, 0.9571], ["Be", 0.3081, 0.7604, 0.8658], ["O", 0.2955, 0.4916, 0.8263], ["O", 0.3063, 0.607, 0.7336], ["Be", 0.0731, 0.8449, 0.8546], ["Be", 0.7684, 0.3762, 0.7607], ["O", 0.5512, 0.8826, 0.5581], ["Be", 0.2341, 0.0225, 0.6598], ["O", 0.4328, 0.6955, 0.8554], ["O", 0.2726, 0.7839, 0.6202], ["O", 0.2444, 0.072, 0.9591], ["O", 0.9338, 0.1411, 0.8584], ["Ta", 0.7194, 0.5594, 0.8179], ["Be", 0.1192, 0.2713, 0.7326], ["N", 0.0583, 0.2515, 0.7806], ["O", 0.2313, 0.1473, 0.6455], ["O", 0.5644, 0.562, 0.7063], ["N", 0.5524, 0.5597, 0.7898], ["Ta", 0.2935, 0.9378, 0.7982], ["Be", 0.7248, 0.0876, 0.7642], ["O", 0.3732, 0.3932, 0.4801], ["O", 0.9756, 0.5322, 0.707], ["O", 0.6896, 0.131, 0.6421], ["Be", 0.4889, 0.4586, 0.679], ["O", 0.0537, 0.483, 0.818], ["O", 0.9386, 0.0214, 0.5152], ["Be", 0.5032, 0.0168, 0.8626], ["O", 0.0979, 0.3016, 0.6082], ["Ta", 0.4521, 0.6738, 0.7407], ["Be", 0.8111, 0.1955, 0.629], ["Be", 0.3243, 0.3937, 0.5334], ["Be", 0.5659, 0.8215, 0.6851], ["O", 0.577, 0.9541, 0.6743], ["O", 0.7621, 0.5197, 0.7513], ["O", 0.4413, 0.5514, 0.6403], ["Be", 0.6962, 0.3673, 0.6819], ["O", 0.645, 0.3509, 0.731], ["O", 0.6236, 0.7177, 0.6477], ["N", 0.1644, 0.0412, 0.8086], ["O", 0.9336, 0.4426, 0.5792], ["N", 0.0452, 0.2512, 0.9542], ["Be", 0.1192, 0.219, 0.6451], ["O", 0.9141, 0.1148, 0.6065], ["Be", 0.3511, 0.8301, 0.6565], ["N", 0.7629, 0.3923, 0.8172], ["O", 0.6481, 0.0978, 0.9662], ["Be", 0.1654, 0.5119, 0.8457], ["O", 0.4113, 0.9242, 0.8436], ["O", 0.408, 0.4049, 0.9934], ["Be", 0.6767, 0.6597, 0.9182], ["Ta", 0.8746, 0.1449, 0.5502], ["Ta", 0.5261, 0.7568, 0.5236], ["O", 0.1598, 0.1746, 0.8777], ["O", 0.0535, 0.5022, 0.5058], ["N", 0.9063, 0.8669, 0.9706], ["O", 0.8086, 0.6168, 0.6064], ["Ta", 0.1293, 0.5817, 0.7128], ["O", 0.6251, 0.8108, 0.8221], ["O", 0.1803, 0.8656, 0.7553], ["Ta", 0.3018, 0.4799, 0.6158], ["Ta", 0.0758, 0.3746, 0.5566], ["Be", 0.1381, 0.8656, 0.7079], ["O", 0.3231, 0.3404, 0.6412], ["O", 0.2429, 0.6544, 0.497], ["Be", 0.157, 0.5943, 0.5287], ["Ta", 0.894, 0.8678, 0.907], ["O", 0.224, 0.2852, 0.5188], ["O", 0.6486, 0.58, 0.8715], ["O", 0.4184, 0.3904, 0.7184], ["Ta", 0.1957, 0.2147, 0.9318], ["O", 0.0029, 0.745, 0.8838], ["O", 0.6743, 0.7533, 0.4975], ["O", 0.2062, 0.8007, 0.8342], ["O", 0.8613, 0.3894, 0.4686], ["Ta", 0.8177, 0.2717, 0.8574], ["O", 0.6211, 0.0107, 0.7793], ["O", 0.1665, 0.4144, 0.7376], ["O", 0.6425, 0.456, 0.5773], ["O", 0.763, 0.8675, 0.5924], ["O", 0.4867, 0.2128, 0.7699], ["Be", 0.2617, 0.512, 0.9213], ["Be", 0.0823, 0.3881, 0.7852], ["Be", 0.8392, 0.5559, 0.7096], ["O", 0.8698, 0.3037, 0.7402], ["O", 0.4824, 0.1455, 0.8508], ["Be", 0.1691, 0.1704, 0.787], ["Be", 0.988, 0.5969, 0.8019], ["O", 0.2646, 0.5834, 0.9662], ["O", 0.8909, 0.3883, 0.9826], ["O", 0.7655, 0.0736, 0.7187], ["O", 0.5776, 0.3602, 0.653], ["Be", 0.3779, 0.154, 0.7339], ["N", 0.4548, 0.1691, 0.6866], ["Be", 0.2971, 0.3605, 0.735], ["O", 0.0384, 0.956, 0.8826], ["O", 0.0815, 0.6532, 0.7702], ["O", 0.5069, 0.6526, 0.5726], ["Be", 0.8503, 0.9645, 0.7271]]}, "structure_after_r2scan": {"lattice_angstrom": [[11.361, 0.0, 0.0], [0.0, 11.361, 0.0], [0.0, 0.0, 31.102]], "sites_fractional": [["Ge", 0.956, 0.9784, 0.4623], ["Ge", 0.2528, 0.2814, 0.4638], ["Ge", 0.9724, 0.4833, 0.4558], ["Ge", 0.2721, 0.7548, 0.459], ["Ge", 0.4676, 0.9719, 0.4543], ["Ge", 0.7677, 0.2705, 0.4513], ["Ge", 0.4696, 0.4928, 0.4563], ["Ge", 0.7444, 0.7714, 0.4491], ["Ge", 0.1187, 0.3784, 0.412], ["Ge", 0.3543, 0.1229, 0.4165], ["Ge", 0.1222, 0.8775, 0.4203], ["Ge", 0.3677, 0.6271, 0.4072], ["Ge", 0.6113, 0.3732, 0.4136], ["Ge", 0.8749, 0.1242, 0.4101], ["Ge", 0.6126, 0.8851, 0.4054], ["Ge", 0.8641, 0.6245, 0.4119], ["Ge", 0.0026, 0.2478, 0.3651], ["Ge", 0.2391, 0.9982, 0.3675], ["Ge", 0.9997, 0.751, 0.3689], ["Ge", 0.246, 0.4971, 0.3642], ["Ge", 0.4911, 0.2427, 0.368], ["Ge", 0.7496, 0.0028, 0.3635], ["Ge", 0.4986, 0.747, 0.363], ["Ge", 0.7429, 0.4955, 0.3663], ["Ge", 0.125, 0.125, 0.3196], ["Ge", 0.375, 0.375, 0.3196], ["Ge", 0.125, 0.625, 0.3196], ["Ge", 0.375, 0.875, 0.3196], ["Ge", 0.625, 0.125, 0.3196], ["Ge", 0.875, 0.375, 0.3196], ["Ge", 0.625, 0.625, 0.3196], ["Ge", 0.875, 0.875, 0.3196], ["Ge", 0.0, 0.0, 0.274], ["Ge", 0.25, 0.25, 0.274], ["Ge", 0.0, 0.5, 0.274], ["Ge", 0.25, 0.75, 0.274], ["Ge", 0.5, 0.0, 0.274], ["Ge", 0.75, 0.25, 0.274], ["Ge", 0.5, 0.5, 0.274], ["Ge", 0.75, 0.75, 0.274], ["Ge", 0.125, 0.375, 0.2283], ["Ge", 0.375, 0.125, 0.2283], ["Ge", 0.125, 0.875, 0.2283], ["Ge", 0.375, 0.625, 0.2283], ["Ge", 0.625, 0.375, 0.2283], ["Ge", 0.875, 0.125, 0.2283], ["Ge", 0.625, 0.875, 0.2283], ["Ge", 0.875, 0.625, 0.2283], ["Ge", 0.0, 0.25, 0.1826], ["Ge", 0.25, 0.0, 0.1826], ["Ge", 0.0, 0.75, 0.1826], ["Ge", 0.25, 0.5, 0.1826], ["Ge", 0.5, 0.25, 0.1826], ["Ge", 0.75, 0.0, 0.1826], ["Ge", 0.5, 0.75, 0.1826], ["Ge", 0.75, 0.5, 0.1826], ["Ge", 0.125, 0.125, 0.137], ["Ge", 0.375, 0.375, 0.137], ["Ge", 0.125, 0.625, 0.137], ["Ge", 0.375, 0.875, 0.137], ["Ge", 0.625, 0.125, 0.137], ["Ge", 0.875, 0.375, 0.137], ["Ge", 0.625, 0.625, 0.137], ["Ge", 0.875, 0.875, 0.137], ["Ge", 0.0008, 0.0006, 0.0903], ["Ge", 0.257, 0.2444, 0.0913], ["Ge", 0.0003, 0.5026, 0.0934], ["Ge", 0.2502, 0.7518, 0.0922], ["Ge", 0.5096, 0.9948, 0.0896], ["Ge", 0.7452, 0.2511, 0.0888], ["Ge", 0.5085, 0.4942, 0.0895], ["Ge", 0.7505, 0.7499, 0.0894], ["Ge", 0.133, 0.382, 0.0513], ["Ge", 0.3963, 0.1299, 0.0451], ["Ge", 0.1289, 0.8768, 0.045], ["Ge", 0.3921, 0.6403, 0.0499], ["Ge", 0.6203, 0.3645, 0.0364], ["Ge", 0.8708, 0.1214, 0.044], ["Ge", 0.637, 0.8759, 0.0383], ["Ge", 0.8799, 0.625, 0.0459], ["Ge", 0.9862, 0.2768, 0.0106], ["Ge", 0.284, 0.9855, 0.0064], ["Ge", 0.9877, 0.7667, 0.0005], ["Ge", 0.2819, 0.4949, 0.0134], ["Ge", 0.5238, 0.2096, 0.985], ["Ge", 0.7729, 0.99, 0.9893], ["Ge", 0.4871, 0.7694, 0.9937], ["Ge", 0.7618, 0.4988, 0.999], ["O", 0.7817, 0.0107, 0.93], ["Be", 0.5003, 0.6517, 0.6231], ["N", 0.4536, 0.2456, 0.9352], ["O", 0.6821, 0.065, 0.5586], ["O", 0.6537, 0.1992, 0.8876], ["N", 0.1506, 0.5562, 0.6498], ["Be", 0.3777, 0.3597, 0.9459], ["O", 0.5135, 0.565, 0.5044], ["Ta", 0.4197, 0.5099, 0.8454], ["O", 0.9528, 0.0122, 0.7434], ["Be", 0.629, 0.8687, 0.779], ["O", 0.7775, 0.8608, 0.7653], ["O", 0.3902, 0.7818, 0.7837], ["Be", 0.0181, 0.0674, 0.7048], ["Be", 0.4423, 0.0266, 0.6782], ["Be", 0.3212, 0.2129, 0.6579], ["O", 0.7403, 0.1922, 0.5003], ["Ta", 0.7938, 0.7707, 0.6367], ["Be", 0.4849, 0.0731, 0.7794], ["Be", 0.6745, 0.0239, 0.6791], ["O", 0.5156, 0.6996, 0.9427], ["O", 0.327, 0.9632, 0.6663], ["Be", 0.4036, 0.6674, 0.9123], ["Be", 0.649, 0.9378, 0.5723], ["O", 0.1274, 0.5525, 0.8922], ["Be", 0.6572, 0.8682, 0.8654], ["Be", 0.5104, 0.5198, 0.5544], ["O", 0.2448, 0.3586, 0.9264], ["Be", 0.9227, 0.3384, 0.9401], ["Be", 0.8898, 0.2823, 0.6974], ["O", 0.0884, 0.6735, 0.5664], ["Be", 0.0961, 0.7681, 0.7901], ["O", 0.2345, 0.2201, 0.7466], ["Be", 0.8969, 0.2135, 0.7748], ["Be", 0.4525, 0.2391, 0.8208], ["Be", 0.0295, 0.9651, 0.7816], ["O", 0.9851, 0.85, 0.8069], ["Be", 0.2039, 0.6909, 0.951], ["O", 0.1008, 0.9765, 0.6851], ["O", 0.7231, 0.4937, 0.671], ["Ta", 0.7689, 0.4478, 0.6098], ["O", 0.7767, 0.8907, 0.6843], ["Be", 0.4899, 0.2862, 0.7282], ["Be", 0.6371, 0.1645, 0.5934], ["O", 0.5827, 0.9718, 0.8887], ["O", 0.4721, 0.3485, 0.8497], ["O", 0.7882, 0.1412, 0.8006], ["O", 0.3791, 0.88, 0.9823], ["Be", 0.6518, 0.0623, 0.9185], ["Be", 0.5187, 0.3533, 0.5964], ["O", 0.7723, 0.6808, 0.6981], ["O", 0.7272, 0.5767, 0.9535], ["O", 0.955, 0.7896, 0.629], ["Be", 0.7308, 0.7926, 0.7235], ["Be", 0.5937, 0.4889, 0.747], ["Be", 0.8473, 0.8123, 0.806], ["O", 0.3651, 0.0234, 0.7618], ["O", 0.972, 0.2506, 0.5306], ["O", 0.4154, 0.4189, 0.5687], ["Be", 0.6494, 0.6161, 0.6811], ["O", 0.858, 0.3586, 0.8994], ["O", 0.8356, 0.6583, 0.8131], ["O", 0.591, 0.7871, 0.7352], ["O", 0.3802, 0.5223, 0.9066], ["Be", 0.6401, 0.107, 0.5133], ["O", 0.2835, 0.7443, 0.918], ["O", 0.5377, 0.0647, 0.4899], ["O", 0.7196, 0.7749, 0.9028], ["O", 0.409, 0.7653, 0.6895], ["Be", 0.0227, 0.0787, 0.8731], ["Be", 0.0449, 0.6513, 0.9086], ["O", 0.8081, 0.3107, 0.659], ["N", 0.2051, 0.4779, 0.56], ["Be", 0.5076, 0.2298, 0.8872], ["N", 0.407, 0.8323, 0.4808], ["O", 0.0898, 0.7393, 0.692], ["O", 0.0186, 0.2118, 0.6921], ["Be", 0.8252, 0.047, 0.8363], ["O", 0.7949, 0.918, 0.8483], ["Ta", 0.1048, 0.7105, 0.6225], ["O", 0.7495, 0.2637, 0.5845], ["O", 0.5137, 0.2172, 0.5979], ["Be", 0.534, 0.2135, 0.65], ["O", 0.8693, 0.8506, 0.4657], ["Be", 0.4651, 0.7865, 0.8281], ["O", 0.068, 0.7063, 0.9552], ["Be", 0.2925, 0.7815, 0.8702], ["O", 0.2671, 0.4869, 0.8271], ["O", 0.2788, 0.6074, 0.7338], ["Be", 0.0463, 0.8401, 0.856], ["Be", 0.7416, 0.3731, 0.7627], ["O", 0.5359, 0.8799, 0.5577], ["Be", 0.2099, 0.0231, 0.6623], ["O", 0.4085, 0.6901, 0.8585], ["O", 0.2479, 0.7871, 0.6229], ["O", 0.224, 0.072, 0.9632], ["O", 0.8997, 0.1355, 0.8637], ["Ta", 0.6922, 0.5559, 0.8197], ["Be", 0.0951, 0.269, 0.734], ["N", 0.0331, 0.2489, 0.7818], ["O", 0.206, 0.1484, 0.6481], ["O", 0.5401, 0.5609, 0.7083], ["N", 0.5267, 0.5542, 0.7922], ["Ta", 0.2664, 0.9303, 0.7984], ["Be", 0.6984, 0.086, 0.7669], ["O", 0.3628, 0.3934, 0.4813], ["O", 0.9487, 0.525, 0.7084], ["O", 0.67, 0.1311, 0.6437], ["Be", 0.4632, 0.4565, 0.6805], ["O", 0.0241, 0.4803, 0.8186], ["O", 0.9308, 0.0223, 0.517], ["Be", 0.4685, 0.0061, 0.8662], ["O", 0.0816, 0.3085, 0.6096], ["Ta", 0.4259, 0.6707, 0.7408], ["Be", 0.7913, 0.1969, 0.6296], ["Be", 0.3076, 0.3946, 0.534], ["Be", 0.5427, 0.8214, 0.687], ["O", 0.554, 0.954, 0.6762], ["O", 0.7359, 0.5169, 0.7535], ["O", 0.4169, 0.5521, 0.6424], ["Be", 0.6696, 0.3674, 0.6836], ["O", 0.6194, 0.3492, 0.7326], ["O", 0.5996, 0.7161, 0.6495], ["N", 0.1421, 0.0359, 0.8048], ["O", 0.9134, 0.4434, 0.5801], ["N", 0.0266, 0.2461, 0.9545], ["Be", 0.0938, 0.2204, 0.6458], ["O", 0.8979, 0.118, 0.6085], ["Be", 0.3278, 0.8334, 0.6582], ["N", 0.7346, 0.3872, 0.8192], ["O", 0.6261, 0.0945, 0.97], ["Be", 0.1374, 0.5085, 0.8455], ["O", 0.374, 0.9094, 0.8499], ["O", 0.3861, 0.3968, 0.9935], ["Be", 0.6503, 0.6522, 0.9208], ["Ta", 0.861, 0.143, 0.5513], ["Ta", 0.5134, 0.753, 0.5233], ["O", 0.1319, 0.1587, 0.8794], ["O", 0.0401, 0.5049, 0.5065], ["N", 0.8838, 0.862, 0.9725], ["O", 0.7903, 0.6154, 0.6095], ["Ta", 0.1016, 0.5793, 0.7135], ["O", 0.5992, 0.8067, 0.8243], ["O", 0.1643, 0.8501, 0.7562], ["Ta", 0.2791, 0.478, 0.617], ["Ta", 0.0568, 0.378, 0.557], ["Be", 0.113, 0.8607, 0.7101], ["O", 0.3034, 0.3411, 0.6443], ["O", 0.2345, 0.6581, 0.4993], ["Be", 0.1445, 0.5953, 0.5291], ["Ta", 0.8644, 0.8594, 0.9092], ["O", 0.2095, 0.2872, 0.519], ["O", 0.6248, 0.5733, 0.8739], ["O", 0.3943, 0.3904, 0.721], ["Ta", 0.1763, 0.2062, 0.9321], ["O", 0.9693, 0.738, 0.8829], ["O", 0.663, 0.752, 0.4983], ["O", 0.1781, 0.7982, 0.8376], ["O", 0.8546, 0.3883, 0.47], ["Ta", 0.783, 0.2672, 0.8601], ["O", 0.5969, 0.0082, 0.7829], ["O", 0.1419, 0.4125, 0.7386], ["O", 0.6233, 0.456, 0.5799], ["O", 0.7408, 0.867, 0.5948], ["O", 0.4624, 0.2109, 0.7722], ["Be", 0.2356, 0.4991, 0.9205], ["Be", 0.0548, 0.3857, 0.7857], ["Be", 0.813, 0.5525, 0.7113], ["O", 0.8431, 0.3004, 0.7422], ["O", 0.4492, 0.1346, 0.8513], ["Be", 0.144, 0.1681, 0.7879], ["Be", 0.959, 0.5943, 0.802], ["O", 0.2304, 0.5648, 0.9662], ["O", 0.8813, 0.3883, 0.9847], ["O", 0.7383, 0.0724, 0.7214], ["O", 0.5523, 0.3591, 0.655], ["Be", 0.3551, 0.151, 0.7365], ["N", 0.4326, 0.1692, 0.6888], ["Be", 0.2726, 0.3588, 0.7369], ["O", 0.0101, 0.9481, 0.8857], ["O", 0.0535, 0.6508, 0.7713], ["O", 0.4859, 0.652, 0.5738], ["Be", 0.8237, 0.9634, 0.7289]]}, "definitions": "The barrier for holes is the channel's valence edge less the insulator's, and that for electrons is the insulator's conduction edge less the channel's. By our own rule, the glass's valence edge passes over one filled level for every 20 anions, which in oxides usually puts it 0.2 to 0.7 eV under the highest, and with nitrogen can put it further. Its conduction edge passes over up to as many empty levels that are spread over fewer than ten atoms.", "run_times": ["r²SCAN and HSE06 on the channel's crystal in our DFT code (8 atoms): 44 s on 16 vCPUs (Intel Xeon).", "melt, quench and vibrations of the glass with PET-MAD, 6 runs (134 atoms): 3,016 to 3,770 s each on 4 vCPUs (AMD EPYC).", "r²SCAN relaxation of the glass in our DFT code, 6 runs (134 atoms): 160 to 392 s each on 16 vCPUs (AMD EPYC, Intel Xeon).", "levels of the glass in our DFT code, once with HSE06 and twice with dielectric-dependent PBE0, 6 runs (134 atoms): 211 to 524 s each on 16 vCPUs (AMD EPYC, Intel Xeon).", "melt and quench of the insulator on the channel with PET-MAD, 10 runs (271 atoms): 754 to 2,541 s each on 16 vCPUs (AMD EPYC, Intel Xeon).", "r²SCAN relaxation of the stack in our DFT code, 10 runs (271 atoms): 244 to 403 s each on 16 vCPUs (AMD EPYC, Intel Xeon)."]}